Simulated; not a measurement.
{"formula": "LaTe3", "space_group": "Cmcm", "property": "plasma frequency and Fermi velocity", "method": {"name": "r²SCAN+rVV10", "program": "The DFT code and BoltzTraP2 26.3.1", "known_error": "In our tests on 28 metals, its plasma frequencies missed the measured ones by 13% in the median and were mostly too high, most of all in the magnets Fe and FeSn, at 1.7 and 2.6 times the measured."}, "notes": ["BoltzTraP2 interpolated the bands from 2445 irreducible k-points. The sums over the Fermi surface are at 300 K, without spin–orbit coupling. The plasma frequency is Drude's, unscreened. All electrons are taken to have one mean free path λ, which isn't calculated. Correlations that make electrons heavier are left out."], "values": {"plasma_frequency_eV": 5.77, "rms_fermi_velocity_1e5_m_per_s": 14.5, "resistivity_times_mean_free_path_1e-16_ohm_m2": 21.6, "lowest_plasma_frequency_eV": 0.57, "highest_plasma_frequency_eV": 7.12, "resistivity_times_mean_free_path_along_best_axis_1e-16_ohm_m2": 14.2, "resistivity_times_mean_free_path_along_worst_axis_1e-16_ohm_m2": null}, "structure": {"cell": {"a": 4.431, "b": 26.628, "c": 4.384}, "sites": [["La", "4c", 0, 0.1693, 0.25], ["Te", "4c", 0, 0.2956, 0.25], ["Te", "4c", 0, 0.5709, 0.25], ["Te", "4c", 0, 0.9295, 0.25]], "relaxed_in": "r²SCAN+rVV10", "starting_structure": "a calculated one from the Materials Project"}, "ground_state": {"method": "r²SCAN+rVV10", "program": "dft", "energy_above_hull_meV_per_atom": 0, "magnetic_order": "none"}, "notes_on_the_results": {"notes": ["The plasma frequency is 7.12 eV along a, 6.99 along c and 0.57 along b, with a root mean square of 5.77.", "The resistivity times λ is 14.2 × 10⁻¹⁶ Ω m² along a, 14.7 along c and 1900 along b, with a harmonic mean of 21.6. A product of over 999 isn't given as a value, since it is only rough, and the k-mesh's noise can make it far too low."]}, "run_times": {"this_property": ["r²SCAN+rVV10 single point with band energies, 10 runs (8 atoms, 243 k-points): from 9 s (bands at 160 k-points) to 85 s (bands at 1,222 k-points) on 16 vCPUs, summing to 5.8 min.", "BoltzTraP2, band interpolation and Boltzmann transport, 5 runs (8 atoms, 7 bands): from 6 s (70 irreducible k-points) to 36 s (2,445 irreducible k-points) on 4 vCPUs (Intel Xeon), summing to 65 s.", "Together these used 98 vCPU-minutes."]}}